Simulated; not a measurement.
{"formula": "Ag7Au3Al", "space_group": "P3m1", "property": "orbital make-up of the electronic states", "method": {"name": "r²SCAN, with Löwdin's projections of the states", "program": "our DFT code", "known_error": "In our tests on 61 crystals, our DFT code and VASP agreed within 0.05 eV on a centre and 1 point on a share nine times in ten, but another choice of orbitals often changes a share by 10 to 60% of itself, and typically moves a centre by 0.1 eV, or by 0.3 for an early metal's d and 0.7 for a metal's p."}, "notes": ["Our DFT code projects the states on free atoms' orbitals, made orthogonal by Löwdin's method, and our own script averages over energy, so counts and shares are approximate.", "A shell's centre is the mean energy of the middle 80% of its filled states, over all its element's atoms, and its marks are the means around their 10% and 90% points. Its count includes its share of the bonds, so a formally empty shell has one too.", "Energies are from the Fermi level, and states are counted down to −12 eV, or −17 for Al 3p. A shell may have gaps between its marks, so its centre is a mean and needn't be a level. Weight in a distant band can pull a mark far out, and the centre too.", "Densities of states are of both spins, and are converged to about 5%, except beside narrow peaks and in dips. Those at the Fermi level are averaged over about 0.1 eV, so beside a steep edge they take in its tail.", "These states are calculated without spin–orbit coupling, which would split Au 5d."], "caution": "Some of these results are doubtful; see the notes after them.", "structure": {"cell": {"a": 5.74, "c": 6.966}, "sites": [["Ag", "1a", 0, 0, 0], ["Ag", "3d", 0.4993, 0.5007, 0.0081], ["Ag", "3d", 0.8314, 0.1686, 0.3392], ["Au", "3d", 0.1673, 0.8327, 0.6681], ["Al", "1b", "1/3", "2/3", 0.364]], "relaxed_in": "r²SCAN", "starting_structure": "a calculated one from the Alexandria database"}, "values": {"filled_shells": {"Ag 4d": {"electrons_per_atom": 9.9, "centre_eV": -4.9, "lower_mark_eV": -6.3, "upper_mark_eV": -3.4}, "Au 5d": {"electrons_per_atom": 9.7, "centre_eV": -4.48, "lower_mark_eV": -6.3, "upper_mark_eV": -2.9}, "Al 3p": {"electrons_per_atom": 2.7, "centre_eV": -3.7, "lower_mark_eV": -6.8, "upper_mark_eV": -0.4}}, "states_at_the_fermi_level_per_eV_per_atom": 0.31, "mean_states_per_eV_per_atom_in_ranges_from_the_fermi_level": {"−1.5 to 0 eV": 0.25, "−0.3 to 0 eV": 0.27, "0 to 0.3 eV": 0.27, "0 to 1.5 eV": 0.27}, "shares_at_the_fermi_level_percent": {"Al 3p": 20, "Ag 4d": 10, "Au 5d": 8, "the rest": 62}, "states_at_the_fermi_level_per_eV_per_atom_of_its_element": {"Ag 4d": 0.05, "Au 5d": 0.089, "Al 3p": 0.66}}, "ground_state": {"method": "r²SCAN", "program": "our DFT code", "energy_above_hull_meV_per_atom": 98, "magnetic_order": "none"}, "notes_on_the_results": {"notes": ["Within 1.5 eV of the Fermi level the density of states, per eV and atom and averaged over about 0.1 eV, is highest (0.35) at −0.65 eV. Within 1.5 eV of the Fermi level it is lowest (0.18) at −1.10 eV.", "The rest of the states lies in shells that aren't named, such as most elements' outer s, or in no orbital, as between the atoms. At the Fermi level it is so large that the named shells are a poor description. Most metals' empty p shells aren't projected on, so their neighbours' counts and shares take in part of that weight."]}, "run_times": {"this_property": ["Our DFT code, r²SCAN single point with density of states (11 atoms, 245 k-points, 1,690-point k-mesh for the density of states): 23 s on 16 vCPUs (AMD EPYC)."]}}